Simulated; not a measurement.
{"series": "elimination from an adsorbed fragment, as the face changes (reaction: SiCl₃* + H* → SiCl₂* + HCl(g); crystal: Ge; cover of the other sites: H)", "what_changes": "the face", "about": "These values are gathered from the members' own records, and the series may have further members that aren't given here. A pair of members is compared in the methods that have both. The methods disagree on it if two put it in opposite orders, each by more than any stated margin, and it's otherwise too close to tell if one is within that margin. Signs are counted likewise. A percentage is null where the mean size is within the margin. Agreement between methods doesn't show that they're right.", "quantities": [{"quantity": "the barrier from the lowest earlier minimum on the surface to the saddle, in eV", "methods_and_checks": [{"for": ["(001)-2×1, at the two atoms of one dimer (Ge–SiCl₃ and Ge–H)"], "about": "Plane-wave PAW DFT on slabs in the DFT code, with no zero-point terms. A learned potential proposed the structures, r²SCAN+rVV10 converged them, and any other method is a single point on those. This sort of step hasn't been checked against measurements. Where 17 of our saddles' energies from the gas were set against experiments, mostly for small molecules on silicon and metals, r²SCAN+rVV10 was off by 0.38 eV on average (70% of their mean size), and too low in 16. On the same structures the error was 0.30 eV (55%) in rev-vdW-DF2, 0.28 eV (51%) in RPBE. RPBE has no dispersion term, so can put a state that dispersion binds, as it does a large adsorbed molecule, far too high. The methods' agreement is therefore also counted without it. A value “on a cluster” is a hybrid's on the slab, corrected to the named method on a cluster that is cut from it, and so isn't independent of that hybrid's."}, {"for": ["(110), at two bonded surface atoms (Ge–SiCl₃ and Ge–H)"], "about": "Plane-wave PAW DFT on slabs in the DFT code, with no zero-point terms. A learned potential proposed the structures, r²SCAN+rVV10 converged them, and any other method is a single point on those. This sort of step hasn't been checked against measurements. Where 17 of our saddles' energies from the gas were set against experiments, mostly for small molecules on silicon and metals, r²SCAN+rVV10 was off by 0.38 eV on average (70% of their mean size), and too low in 16. On the same structures the error was 0.30 eV (55%) in rev-vdW-DF2, 0.28 eV (51%) in RPBE. RPBE has no dispersion term, so can put a state that dispersion binds, as it does a large adsorbed molecule, far too high. The methods' agreement is therefore also counted without it."}], "members": [{"member": "(001)-2×1, at the two atoms of one dimer (Ge–SiCl₃ and Ge–H)", "r²SCAN+rVV10": 2.8, "CCSD(T) on a cluster": 3.12, "HSE06-D3(BJ)": 2.78, "rev-vdW-DF2": 2.4, "RPBE": 2.25, "ωB97M-V": 3.12}, {"member": "(110), at two bonded surface atoms (Ge–SiCl₃ and Ge–H)", "note": "Its own record lists a doubt.", "r²SCAN+rVV10": 2.46, "HSE06-D3(BJ)": 2.54, "rev-vdW-DF2": 2.06, "RPBE": 2.17}], "agreement": {"margin": 0.03, "all methods but CCSD(T) on a cluster and RPBE": {"on_each_member's_sign": {"agree": 2, "disagree": 0}, "on_each_pair's_order": {"agree": 1, "disagree": 0}}, "all methods": {"on_each_member's_sign": {"agree": 2, "disagree": 0}, "on_each_pair's_order": {"agree": 1, "disagree": 0}}, "HSE06-D3(BJ) against r²SCAN+rVV10": {"on_each_member's_sign": {"agree": 2, "disagree": 0}, "on_each_pair's_order": {"agree": 1, "disagree": 0}, "mean_difference": 0.03, "mean_absolute_difference_as_percent_of_the_mean_size": 1.9, "mean_absolute_difference_in_changes_between_members_as_percent_of_their_mean_size": 29.4}, "rev-vdW-DF2 against r²SCAN+rVV10": {"on_each_member's_sign": {"agree": 2, "disagree": 0}, "on_each_pair's_order": {"agree": 1, "disagree": 0}, "mean_difference": -0.4, "mean_absolute_difference_as_percent_of_the_mean_size": 15.2, "mean_absolute_difference_in_changes_between_members_as_percent_of_their_mean_size": 0.0}, "RPBE against r²SCAN+rVV10": {"on_each_member's_sign": {"agree": 2, "disagree": 0}, "on_each_pair's_order": {"agree": 1, "disagree": 0}, "mean_difference": -0.42, "mean_absolute_difference_as_percent_of_the_mean_size": 16.0, "mean_absolute_difference_in_changes_between_members_as_percent_of_their_mean_size": 76.5}}}, {"quantity": "the largest rise on the whole way from the reactants to the products, any desorption included, in eV", "methods_and_checks": [{"for": ["(001)-2×1, at the two atoms of one dimer (Ge–SiCl₃ and Ge–H)"], "about": "Plane-wave PAW DFT on slabs in the DFT code, with no zero-point terms. A learned potential proposed the structures, r²SCAN+rVV10 converged them, and any other method is a single point on those. This sort of step hasn't been checked against measurements. Where 17 of our saddles' energies from the gas were set against experiments, mostly for small molecules on silicon and metals, r²SCAN+rVV10 was off by 0.38 eV on average (70% of their mean size), and too low in 16. On the same structures the error was 0.30 eV (55%) in rev-vdW-DF2, 0.28 eV (51%) in RPBE. RPBE has no dispersion term, so can put a state that dispersion binds, as it does a large adsorbed molecule, far too high. The methods' agreement is therefore also counted without it. A value “on a cluster” is a hybrid's on the slab, corrected to the named method on a cluster that is cut from it, and so isn't independent of that hybrid's."}, {"for": ["(110), at two bonded surface atoms (Ge–SiCl₃ and Ge–H)"], "about": "Plane-wave PAW DFT on slabs in the DFT code, with no zero-point terms. A learned potential proposed the structures, r²SCAN+rVV10 converged them, and any other method is a single point on those. This sort of step hasn't been checked against measurements. Where 17 of our saddles' energies from the gas were set against experiments, mostly for small molecules on silicon and metals, r²SCAN+rVV10 was off by 0.38 eV on average (70% of their mean size), and too low in 16. On the same structures the error was 0.30 eV (55%) in rev-vdW-DF2, 0.28 eV (51%) in RPBE. RPBE has no dispersion term, so can put a state that dispersion binds, as it does a large adsorbed molecule, far too high. The methods' agreement is therefore also counted without it."}], "members": [{"member": "(001)-2×1, at the two atoms of one dimer (Ge–SiCl₃ and Ge–H)", "r²SCAN+rVV10": 2.8, "CCSD(T) on a cluster": 3.12, "HSE06-D3(BJ)": 2.78, "rev-vdW-DF2": 2.4, "RPBE": 2.25, "ωB97M-V": 3.12}, {"member": "(110), at two bonded surface atoms (Ge–SiCl₃ and Ge–H)", "note": "Its own record lists a doubt.", "r²SCAN+rVV10": 2.46, "HSE06-D3(BJ)": 2.54, "rev-vdW-DF2": 2.14, "RPBE": 2.17}], "agreement": {"margin": 0.03, "all methods but CCSD(T) on a cluster and RPBE": {"on_each_member's_sign": {"agree": 2, "disagree": 0}, "on_each_pair's_order": {"agree": 1, "disagree": 0}}, "all methods": {"on_each_member's_sign": {"agree": 2, "disagree": 0}, "on_each_pair's_order": {"agree": 1, "disagree": 0}}, "HSE06-D3(BJ) against r²SCAN+rVV10": {"on_each_member's_sign": {"agree": 2, "disagree": 0}, "on_each_pair's_order": {"agree": 1, "disagree": 0}, "mean_difference": 0.03, "mean_absolute_difference_as_percent_of_the_mean_size": 1.9, "mean_absolute_difference_in_changes_between_members_as_percent_of_their_mean_size": 29.4}, "rev-vdW-DF2 against r²SCAN+rVV10": {"on_each_member's_sign": {"agree": 2, "disagree": 0}, "on_each_pair's_order": {"agree": 1, "disagree": 0}, "mean_difference": -0.36, "mean_absolute_difference_as_percent_of_the_mean_size": 13.7, "mean_absolute_difference_in_changes_between_members_as_percent_of_their_mean_size": 23.5}, "RPBE against r²SCAN+rVV10": {"on_each_member's_sign": {"agree": 2, "disagree": 0}, "on_each_pair's_order": {"agree": 1, "disagree": 0}, "mean_difference": -0.42, "mean_absolute_difference_as_percent_of_the_mean_size": 16.0, "mean_absolute_difference_in_changes_between_members_as_percent_of_their_mean_size": 76.5}}}, {"quantity": "the reaction energy, in eV", "methods_and_checks": [{"for": ["(001)-2×1, at the two atoms of one dimer (Ge–SiCl₃ and Ge–H)"], "about": "Plane-wave PAW DFT on slabs in the DFT code, with no zero-point terms. A learned potential proposed the structures, r²SCAN+rVV10 converged them, and any other method is a single point on those. This sort of step hasn't been checked against measurements. Where 17 of our saddles' energies from the gas were set against experiments, mostly for small molecules on silicon and metals, r²SCAN+rVV10 was off by 0.38 eV on average (70% of their mean size), and too low in 16. On the same structures the error was 0.30 eV (55%) in rev-vdW-DF2, 0.28 eV (51%) in RPBE. RPBE has no dispersion term, so can put a state that dispersion binds, as it does a large adsorbed molecule, far too high. The methods' agreement is therefore also counted without it. A value “on a cluster” is a hybrid's on the slab, corrected to the named method on a cluster that is cut from it, and so isn't independent of that hybrid's."}, {"for": ["(110), at two bonded surface atoms (Ge–SiCl₃ and Ge–H)"], "about": "Plane-wave PAW DFT on slabs in the DFT code, with no zero-point terms. A learned potential proposed the structures, r²SCAN+rVV10 converged them, and any other method is a single point on those. This sort of step hasn't been checked against measurements. Where 17 of our saddles' energies from the gas were set against experiments, mostly for small molecules on silicon and metals, r²SCAN+rVV10 was off by 0.38 eV on average (70% of their mean size), and too low in 16. On the same structures the error was 0.30 eV (55%) in rev-vdW-DF2, 0.28 eV (51%) in RPBE. RPBE has no dispersion term, so can put a state that dispersion binds, as it does a large adsorbed molecule, far too high. The methods' agreement is therefore also counted without it."}], "members": [{"member": "(001)-2×1, at the two atoms of one dimer (Ge–SiCl₃ and Ge–H)", "r²SCAN+rVV10": 2.13, "CCSD(T) on a cluster": 2.21, "HSE06-D3(BJ)": 2.17, "rev-vdW-DF2": 1.94, "RPBE": 1.56, "ωB97M-V": 2.36}, {"member": "(110), at two bonded surface atoms (Ge–SiCl₃ and Ge–H)", "note": "Its own record lists a doubt.", "r²SCAN+rVV10": 2.37, "HSE06-D3(BJ)": 2.39, "rev-vdW-DF2": 2.19, "RPBE": 1.79}], "agreement": {"margin": 0.03, "all methods but CCSD(T) on a cluster and RPBE": {"on_each_member's_sign": {"agree": 2, "disagree": 0}, "on_each_pair's_order": {"agree": 1, "disagree": 0}}, "all methods": {"on_each_member's_sign": {"agree": 2, "disagree": 0}, "on_each_pair's_order": {"agree": 1, "disagree": 0}}, "HSE06-D3(BJ) against r²SCAN+rVV10": {"on_each_member's_sign": {"agree": 2, "disagree": 0}, "on_each_pair's_order": {"agree": 1, "disagree": 0}, "mean_difference": 0.03, "mean_absolute_difference_as_percent_of_the_mean_size": 1.3, "mean_absolute_difference_in_changes_between_members_as_percent_of_their_mean_size": 8.3}, "rev-vdW-DF2 against r²SCAN+rVV10": {"on_each_member's_sign": {"agree": 2, "disagree": 0}, "on_each_pair's_order": {"agree": 1, "disagree": 0}, "mean_difference": -0.185, "mean_absolute_difference_as_percent_of_the_mean_size": 8.2, "mean_absolute_difference_in_changes_between_members_as_percent_of_their_mean_size": 4.2}, "RPBE against r²SCAN+rVV10": {"on_each_member's_sign": {"agree": 2, "disagree": 0}, "on_each_pair's_order": {"agree": 1, "disagree": 0}, "mean_difference": -0.575, "mean_absolute_difference_as_percent_of_the_mean_size": 25.6, "mean_absolute_difference_in_changes_between_members_as_percent_of_their_mean_size": 4.2}}}]}